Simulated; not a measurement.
{"formula": "CuN2F2", "space_group": "C2/m", "property": "band gap", "method": {"name": "HSE06, without phonons or spin–orbit coupling", "program": "dft", "known_error": "In our tests on 44 magnetic insulators of 3d metals, HSE06 missed the measured gap, mostly an edge of absorption, by 0.7 eV on average, and was usually too wide."}, "notes": ["Whether the gap is direct is judged in the zone of the magnetic cell, which is 4 times as large as the crystal's primitive cell and folds its bands.", "Excitations within a partly filled d shell can absorb light far below this gap.", "The remaining notes are on the crystal's structure and ground state.", "r²SCAN+rVV10 can choose the wrong magnetic order, or give one to a crystal that really has none."], "values": {"band_gap_eV": 4.94, "gap_type": "direct", "least_direct_gap_eV": 4.94, "sizes_of_the_largest_moments_within_atomic_spheres_μB": {"Cu": 0.82}}, "structure": {"cell": {"a": 6.167, "b": 2.944, "c": 7.69, "beta": 101.22}, "sites": [["Cu", "2a", 0, 0, 0], ["N", "4i", 0.0214, 0, 0.4343], ["F", "4i", 0.3351, 0, 0.8794]], "relaxed_in": "r²SCAN+rVV10", "starting_structure": "a calculated one from the Alexandria database"}, "ground_state": {"method": "r²SCAN+rVV10", "program": "dft", "energy_above_hull_meV_per_atom": 73, "band_gap_eV": 1.62, "magnetic_order": "antiferromagnetic"}, "run_times": {"this_property": ["HSE06 single point with band energies (20 atoms, 24 k-points, bands at 5 k-points, spin-polarised): 41 s on 16 vCPUs (AMD EPYC)."]}}